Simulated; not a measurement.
{"formula": "K2FeMo2O8·2H2O", "space_group": "P-1", "property": "orbital make-up of the electronic states", "method": {"name": "r²SCAN+U (U = 2.5 eV on Fe and 2.7 eV on Mo), with Löwdin's projections of the states", "program": "our DFT code", "known_error": "In our tests on eleven compounds of Cr to Ni, VASP's U, which acts on other orbitals than our DFT code's, gave the d states 1 to 9 points more of the valence edge, in one made the lowest empty state another band's, and moved the d states' centre up by up to 0.4 eV and the anion's p down by up to 0.6 in the five where those were compared, while another choice of orbitals often changes a share by 10 to 60% of itself."}, "notes": ["Our DFT code projects the states on free atoms' orbitals, made orthogonal by Löwdin's method, and our own script averages over energy, so counts and shares are approximate.", "A shell's centre is the mean energy of the middle 80% of its filled states, over all its element's atoms, and its marks are the means around their 10% and 90% points. Its count includes its share of the bonds, so a formally empty shell has one too.", "What a shell has below the lowest energy that is counted, as in the 2s bands of N, O and F, is left out, so its count can be short.", "Energies are from the valence-band top, and states are counted down to −12 eV, or −17 for K 3p. A shell may have gaps between its marks, so its centre is a mean and needn't be a level. Weight in a distant band can pull a mark far out, and the centre too.", "The U lowers the filled states of the shell that it acts on and raises the empty ones, so these figures depend on its size.", "The shares of the highest filled and the lowest empty state are means over any states that are degenerate with them. Those within 0.3 eV can differ, since a flatter band nearby can outweigh that state.", "The rest of the states lies in shells that aren't named, such as most elements' outer s, or in no orbital, as between the atoms. Most metals' empty p shells aren't projected on, so their neighbours' counts and shares take in part of that weight.", "The remaining notes are on the crystal's structure and ground state.", "In our tests on oxides, the gap in r²SCAN with a U missed measured ones by 0.5 eV on average, and was about as often too wide as too narrow.", "r²SCAN+U can choose the wrong magnetic order, or give one to a crystal that really has none."], "caution": "The crystal's structure or ground state is in some doubt; see the notes after the results.", "structure": {"cell": {"a": 5.921, "b": 6.44, "c": 7.634, "alpha": 111.48, "beta": 97.59, "gamma": 104.63}, "sites": [["K", "2i", 0.2861, 0.6798, 0.257], ["Fe", "1a", 0, 0, 0], ["Mo", "2i", 0.3561, 0.6955, 0.7625], ["O", "2i", 0.0379, -0.0088, 0.2856], ["O", "2i", 0.1326, 0.7187, 0.9009], ["O", "2i", 0.2755, 0.4054, 0.5854], ["O", "2i", 0.3605, 0.2404, 0.082], ["O", "2i", 0.3758, 0.8923, 0.6515], ["H", "2i", 0.1222, 0.024, 0.6911], ["H", "2i", 0.1391, 0.143, 0.3935]], "relaxed_in": "r²SCAN+U (U = 2.5 eV on Fe and 2.7 eV on Mo)", "starting_structure": "a calculated one from the Open Quantum Materials Database"}, "values": {"filled_shells": {"K 3p": {"electrons_per_atom": 6.0, "centre_eV": -12.73, "lower_mark_eV": -12.8, "upper_mark_eV": -12.7}, "Fe 3d": {"electrons_per_atom": 6.1, "centre_eV": -3.21, "lower_mark_eV": -6.1, "upper_mark_eV": -0.3}, "Mo 4d": {"electrons_per_atom": 3.4, "centre_eV": -5.39, "lower_mark_eV": -6.2, "upper_mark_eV": -4.5}, "O 2p": {"electrons_per_atom": 4.9, "centre_eV": -4.06, "lower_mark_eV": -6.9, "upper_mark_eV": -2.5}, "H 1s": {"electrons_per_atom": 0.3, "centre_eV": -8.55, "lower_mark_eV": -9.0, "upper_mark_eV": -6.1}}, "shares_within_0.3_eV_of_the_valence_band_top_percent": {"Fe 3d": 92, "O 2p": 5, "Mo 4d": 2, "the rest": 1}, "shares_within_0.3_eV_of_the_conduction_band_bottom_percent": {"Mo 4d": 54, "O 2p": 33, "Fe 3d": 5, "H 1s": 1, "the rest": 7}, "shares_of_the_highest_filled_state_percent": {"Fe 3d": 92, "O 2p": 6, "Mo 4d": 2, "the rest": 1}, "shares_of_the_lowest_empty_state_percent": {"Mo 4d": 54, "O 2p": 29, "Fe 3d": 4, "H 1s": 2, "the rest": 12}, "other_spins_edge_below_the_valence_band_top_eV": 1.24, "other_spins_edge_above_the_conduction_band_bottom_eV": 0.0, "top_and_bottom_have_opposite_spins": false}, "ground_state": {"method": "r²SCAN+U", "program": "our DFT code", "energy_above_hull_meV_per_atom": 0, "magnetic_order": "ferromagnetic", "kind_of_order_is_decided_in_this_method": false}, "notes_on_the_results": {"notes": ["The highest energy at which K 3p holds most of the states is −12.66 eV, and the next band begins 3.55 eV above that.", "The remaining notes are on the crystal's structure and ground state.", "The magnetic order is undecided, since the lowest states are too close to rank with confidence.", "The electrons with a U may settle in several states, and this is the lowest that a search found in this cell."]}, "run_times": {"this_property": ["Our DFT code, r²SCAN+U single point with density of states (19 atoms, 100 k-points, 800-point k-mesh for the density of states, spin-polarised): 2.7 min on 16 vCPUs (Intel Xeon)."]}}